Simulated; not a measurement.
{"formula": "Sr2Pd6ZnSi", "space_group": "C2/m", "property": "Bader charges", "method": {"name": "r²SCAN, with Bader's analysis of the density", "program": "our DFT code", "known_error": "In our tests on over 100 crystals, our DFT code's and VASP's mean charges of an element differed by 0.01 e in the median, and by about 0.3 e at most, in perchlorates, where our DFT code's match a calculation with all the electrons."}, "notes": ["Sites are numbered by element in the order of the structure's list, and are given only where an element's atoms differ by 0.05 e or more.", "A Bader charge is not an oxidation state: in a salt it's usually smaller, and in an alloy it also counts how the atoms share the space.", "Our own script averages the atoms' charges, and gives any maximum of the density on a bond between two like atoms of a non-metal or metalloid to those atoms.", "Electrons between the atoms, as in an electride, count as an atom's unless the density has a maximum there."], "values": {"mean_charges_e": {"Sr": 1.43, "Pd": -0.65, "Zn": 0.18, "Si": 0.88}, "charges_of_unlike_sites_e": {"Pd1": -0.55, "Pd2": -0.71}, "mean_basin_volumes_Å3": {"Sr": 19.2, "Pd": 22.7, "Zn": 15.8, "Si": 12.4}}, "structure": {"cell": {"a": 11.672, "b": 5.651, "c": 7.993, "beta": 129.72}, "sites": [["Sr", "4i", 0.2632, 0, 0.8036], ["Pd", "4i", 0.2508, 0, 0.382], ["Pd", "8j", 0.013, 0.2437, 0.2809], ["Zn", "2a", 0, 0, 0], ["Si", "2d", 0, 0.5, 0.5]], "relaxed_in": "r²SCAN", "starting_structure": "a calculated one from the Alexandria database"}, "ground_state": {"method": "r²SCAN", "program": "our DFT code", "energy_above_hull_meV_per_atom": 95, "magnetic_order": "none"}, "run_times": {"this_property": ["Our DFT code, r²SCAN single point with Bader charges (10 atoms, 480 k-points): 11 s on 16 vCPUs (AMD EPYC)."]}}